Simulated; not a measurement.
{"formula": "La4Bi2TeSe", "space_group": "P2/m", "property": "optical response and colour of a metal", "method": {"name": "r²SCAN+rVV10", "program": "dft", "known_error": "In our tests on 21 metals, its reflectance near 633 nm missed the measured one by 4 percentage points in the median, but by 19 to 28 in copper, TiN and AuAl₂, and in an earlier test by 38 in VN."}, "notes": ["The spectrum is that of independent particles, without local fields or spin–orbit coupling. The free electrons' damping isn't calculated, but taken as 0.1 eV. The transitions between bands are smeared by 0.1 eV, and their lifetimes, which would smooth peaks and dips, are left out.", "A reflectance is a flat surface's at normal incidence, and the colour is that of its mirror reflection in daylight. They and ε are means over polarisations. The film is free-standing and has that mean ε, and the sunlight is AM1.5G. The sphere is far smaller than the wavelength, and a value for a range is a mean over photon energy.", "r²SCAN+rVV10 misplaces the f levels of La, so the transitions from or to them are unreliable.", "The lowest plasmon is taken as the first energy at which ε₁ rises through zero with an ε₂ under 2, or under 5 if that zero is sharp. The strongest peak of energy loss can lie far higher."], "structure": {"cell": {"a": 7.861, "b": 4.578, "c": 7.936, "beta": 109.59}, "sites": [["La", "2m", 0.2552, 0, 0.7437], ["La", "2n", 0.2601, 0.5, 0.2608], ["Bi", "1a", 0, 0, 0], ["Bi", "1f", 0, 0.5, 0.5], ["Te", "1e", 0.5, 0.5, 0], ["Se", "1g", 0.5, 0, 0.5]], "relaxed_in": "r²SCAN+rVV10", "starting_structure": "a calculated one from the Alexandria database"}, "values": {"unscreened_plasma_energy_of_free_electrons_eV": 3.35, "least_unscreened_plasma_energy_over_polarisations_eV": 3.2, "polarisation_of_plasmon_and_onset": "none, as they are those of the mean ε", "lowest_plasmon_eV": 1.17, "interband_onset_eV": null, "width_of_clear_window_above_plasmon_eV": 0.0, "reflectance_percent": {"450 nm": 35, "550 nm": 32, "633 nm": 30, "650 nm": 30}, "permittivity_at_633_nm": {"ε1": 8.2, "ε2": 6.1}, "interband_ε2": {"0.5 eV": 11, "0.75 eV": 4.1, "1 eV": 1.8, "1.25 eV": 1.2, "1.5 eV": 3.0, "2 eV": 6.1, "3 eV": 9.5, "5 eV": 8.8}, "colour_CIELAB": {"L*": 63, "a*": -1, "b*": -4, "C*": 4}, "sunlight_absorbed_by_an_opaque_piece_percent": 63, "daylight_through_a_10_nm_film_percent": 47, "width_of_hyperbolic_range_eV": 0.0, "absorption_of_a_small_sphere_in_water_um2_per_um3": {"400 to 700 nm": 11, "700 to 1350 nm": 12}, "mean_interband_ε2_from_800_to_2500_nm": 3.2}, "ground_state": {"method": "r²SCAN+rVV10", "program": "dft", "energy_above_hull_meV_per_atom": 31, "magnetic_order": "none"}, "notes_on_the_results": {"notes": ["The free electrons' plasma energy is 3.35 eV (3.5 at 33° from a, 3.3 at 14° from c and 3.2 along b). With the transitions between bands, the lowest plasmon lies at 1.17 eV, where the mean ε₁ rises through zero and ε₂, with the free electrons' part, is 2.0.", "Up to 8 eV, the mean ε₂ of the transitions between bands has a local peak of 9.6 at 3.1 eV. It is already over 1 at 0.3 eV, the lowest energy that is looked at, so no onset is given. It is over 1 at the plasmon, so no clear window, in which it would stay under 1, opens there.", "Between 0.5 and 5 eV, a small sphere of it in water absorbs with its most prominent peak at 1.06 eV, where its cross-section for each volume is 44 μm² per μm³ and ε is −3.2 + 2.3i for the polarisation that absorbs most. The sphere's plasmon needs ε₁ near −3.5 and a small ε₂.", "From 5.89 eV to 6.03 eV, ε₁ is negative for one polarisation and positive for another. But to count as hyperbolic it has to be larger in size than ε₂ in both, and no such range is 0.05 eV wide. Within that stretch it comes nearest at 5.96 eV, where ε is −0.91 + 7.7i along b and 0.25 + 7.8i perpendicular to the bc plane."]}, "run_times": {"this_property": ["r²SCAN+rVV10 single point with independent-particle optics (8 atoms, 240 k-points, 120-point k-mesh for the optics, 174 bands, k·p interpolation between the k-points): 54 s on 16 vCPUs (AMD EPYC)."]}}